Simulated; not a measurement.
{"formula": "YRhAl11", "space_group": "C2/m", "property": "plasma frequency and Fermi velocity", "method": {"name": "r²SCAN", "program": "The DFT code and BoltzTraP2 26.3.1", "known_error": "In our tests on 28 metals, its plasma frequencies missed the measured ones by 13% in the median and were mostly too high, most of all in the magnets Fe and FeSn, at 1.7 and 2.6 times the measured."}, "notes": ["BoltzTraP2 interpolated the bands from 5863 irreducible k-points. The sums over the Fermi surface are at 300 K, without spin–orbit coupling. The plasma frequency is Drude's, unscreened. All electrons are taken to have one mean free path λ, which isn't calculated. Correlations that make electrons heavier are left out."], "structure": {"cell": {"a": 5.154, "b": 12.585, "c": 7.116, "beta": 110.2}, "sites": [["Y", "2a", 0, 0, 0], ["Rh", "2d", 0, 0.5, 0.5], ["Al", "2c", 0, 0, 0.5], ["Al", "4e", 0.25, 0.25, 0], ["Al", "8j", 0.1085, 0.3912, 0.2257], ["Al", "8j", 0.1814, 0.1749, 0.3576]], "relaxed_in": "r²SCAN", "starting_structure": "a calculated one from the Alexandria database"}, "values": {"plasma_frequency_eV": 5.47, "rms_fermi_velocity_1e5_m_per_s": 6.98, "resistivity_times_mean_free_path_1e-16_ohm_m2": 12.6, "lowest_plasma_frequency_eV": 4.33, "highest_plasma_frequency_eV": 6.56, "resistivity_times_mean_free_path_along_best_axis_1e-16_ohm_m2": 9.11, "resistivity_times_mean_free_path_along_worst_axis_1e-16_ohm_m2": 18.0}, "ground_state": {"method": "r²SCAN", "program": "dft", "energy_above_hull_meV_per_atom": 68, "magnetic_order": "none"}, "notes_on_the_results": {"notes": ["The plasma frequency is 6.56 eV at 11° from the normal to the ab plane, 5.29 at 11° from a and 4.33 along b, with a root mean square of 5.47. On their own k-mesh, these sums have 0.39 states per eV and atom at the Fermi level.", "The resistivity times λ is 9.11 × 10⁻¹⁶ Ω m² at 14° from the normal to the ab plane, 13.7 at 14° from a and 18.0 along b, with a harmonic mean of 12.6."]}, "run_times": {"this_property": ["r²SCAN single point with band energies, 13 runs (13 atoms, 240 k-points): from 10 s (bands at 114 k-points) to 26 s (bands at 1,466 k-points) on 16 vCPUs, summing to 3.4 min.", "BoltzTraP2, band interpolation and Boltzmann transport, 4 runs (13 atoms): from 6 s (7 bands, 114 irreducible k-points) to 24 s (8 bands, 2,051 irreducible k-points) on 4 vCPUs (Intel Xeon), summing to 46 s.", "BoltzTraP2, band interpolation and Boltzmann transport (13 atoms, 8 bands, 5,863 irreducible k-points): 90 s on 32 vCPUs (AMD EPYC).", "Together these used 1.8 vCPU-hours."]}}